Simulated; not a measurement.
{"formula": "TmNi2B2C", "space_group": "I4/mmm", "property": "relaxed structure and ground state", "method": {"name": "LAK", "program": "VASP 6.6.1", "in_general": "The crystal is relaxed with density functional theory in VASP, a plane-wave PAW code, using LAK, a meta-GGA functional, with spin. DFT starts from a learned potential's guess (PET-MAD or PET-OMat) where that lies near the starting structure, and from the starting structure too where the guess goes far. A few collinear magnetic orders are tried wherever a moment survives, and the relaxation keeps the starting symmetry unless such an order lowers it. All this is at 0 K, for perfectly ordered crystals, without zero-point energy, spin–orbit coupling, a Hubbard U or long-range dispersion forces. VASP gives the energies, forces and stresses, and our own optimiser moves the atoms and the cell, with the stress corrected for the finite cutoff.", "caveats": ["Holding 4f in the core can leave false steps in formation energy against La and Lu, which keep it in the valence. We haven't measured them in LAK. A frozen 4f shell overstates the lanthanides' contraction. In our r²SCAN tests against measured cells, insulators' volumes were typically 2% too large with Pr or Nd and 1 to 2% too small with Dy to Tm, against 0.5% too large with Y, La or Lu.", "Our PAW files hold the 4f electrons of Tm in the core, as those of a trivalent ion, so its 4f moments and levels are left out unless a method treats that shell by name."]}, "notes": ["Tm is calculated as trivalent, with its 4f electrons held in the core, so their moment and levels are left out.", "Holding 4f in the core can leave false steps in formation energy against La and Lu, which keep it in the valence. We haven't measured them in LAK. A frozen 4f shell overstates the lanthanides' contraction. In our r²SCAN tests against measured cells, insulators' volumes were typically 2% too large with Pr or Nd and 1 to 2% too small with Dy to Tm, against 0.5% too large with Y, La or Lu."], "values": {"volume_Å3_per_atom": 10.81, "density_g_per_cm3": 8.19, "formation_energy_eV_per_atom": -0.448, "band_gap_eV": 0.0, "magnetic_order_without_4f_moments": "none"}, "structure": {"cell": {"a": 3.496, "c": 10.614}, "sites": [["Tm", "2a", 0, 0, 0], ["Ni", "4d", 0, 0.5, 0.25], ["B", "4e", 0, 0, 0.3602], ["C", "2b", 0, 0, 0.5]], "relaxed_in": "LAK", "starting_structure": "a calculated one from the Materials Project", "before_relaxation": {"space_group": "I4/mmm", "cell": {"a": 3.493, "c": 10.482}, "sites": [["Tm", "2a", 0, 0, 0], ["Ni", "4d", 0, 0.5, 0.25], ["B", "4e", 0, 0, 0.358], ["C", "2b", 0, 0, 0.5]]}}, "notes_on_the_results": {"notes": ["Relaxed TmNi₂B₂C: space group I4/mmm, 6 atoms in the primitive cell, 10.81 Å³ per atom, 8.19 g/cm³", "Neighbours: Tm has 4 C at 2.47 Å, 8 B at 2.88 Å, 8 Ni at 3.18 Å and 4 Tm at 3.50 Å. Ni has 4 B at 2.10 Å, 4 Ni at 2.47 Å and 4 Tm at 3.18 Å [NiB₄ tetrahedron]. B has 1 C at 1.48 Å, 4 Ni at 2.10 Å and 4 Tm at 2.88 Å. C has 2 B at 1.48 Å (180° apart) and 4 Tm at 2.47 Å.", "Formation energy: −0.448 eV per atom, from hcp Tm (space group P6_3/mmc, with weak ferromagnetic 5d moments in LAK), ferromagnetic fcc Ni (space group Fm-3m), α-rhombohedral B (space group R-3m) and graphite (space group P6_3/mmc).", "Magnetism: no moments. No lower state came from starting with parallel spins. Tm's 4f moment is left out, since its 4f electrons are held in the core.", "Band gap (LAK): none, so it is a metal. The density of states at the Fermi level, averaged over about 0.1 eV, is 0.57 per eV per atom."]}, "run_times": {"this_calculation": ["VASP, LAK single point, 4 runs (6 atoms): from 55 s (400 k-points, light settings) to 2.3 min (800 k-points) on 4 vCPUs (AMD EPYC), summing to 6.1 min.", "The learned potential PET-OMat, finite-difference Hessian to precondition DFT's relaxation, 2 runs (6 atoms): 8 to 9 s each on 4 vCPUs (AMD EPYC).", "VASP, LAK relaxation (6 atoms, 288 k-points, 4 steps): 4.0 min on 4 vCPUs (AMD EPYC).", "VASP, LAK relaxation (6 atoms, 800 k-points, 4 steps): 3.8 min on 16 vCPUs (AMD EPYC).", "VASP, LAK single point with band energies (6 atoms, 800 k-points, bands at 172 k-points): 5.5 min on 4 vCPUs (AMD EPYC).", "Together these used 2.1 vCPU-hours."]}}